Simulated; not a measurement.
{"subject": "A step of wet etching: the Ge–H bond of Ge(GeH₃)₂(OH)–H, attacked in water by F⁻, with 3 further water molecules", "context": "The cluster is a free molecule that stands for one site of germanium, with no lattice to hold it. The etchant is met in ammonium fluoride and buffered HF. Clusters and etchants are crossed systematically, so this needn't be a workable etch, and one step's rate isn't a film's etch rate.", "cluster_smiles": "[OH][Ge:1]([GeH3])([GeH3])[H:2]", "etchant_smiles": "[F-:3]", "numbered_atoms": "1 is the centre, 2 leaves it, and 3 or an atom like it attacks. Protons on N, O, S and halogens are free to move, so the names are of the starting forms.", "total_charge": -1, "method": {"search": "A learned potential (OrbMol-v2), with a correction for the solvent that we fitted to DFT, searched at random for the complexes, intermediates and saddles, with protons passing directly or by way of the other molecules. It kept only paths on which the named etchant breaks the named bond, though a water may bind the centre too, and which leave the cluster's other bonds whole. So an attack by another of the molecules, on another bond or on a capping group may be faster. Most of that search ran on a quicker network that we taught to copy the potential, which then refined the lowest. All structures are closed shells, so no path by way of radicals, or of the solid's own electrons and holes, was searched.", "structures_and_vibrations": "B3LYP-D4 in PySCF, in a C-PCM continuum of water with SMD's radii (but at least 2 Å for metals), then converged the lowest candidates, followed each saddle downhill to both its ends by relaxations in short steps, and gave the vibrations, by differences of its forces. Its basis is def2-SVP on H to F, and def2-TZVP on heavier atoms without the main groups' f functions, with diffuse functions on N, chalcogens and halogens. Every structure, vibration and energy here is from DFT or beyond. ", "energies": "Final energies are single points by PySCF, in the def2-TZVPD basis with density fitting, in SMD's continuum of water at 25 °C, with SMD18's radii for Br and I and at least 2 Å for each metal. Elements past Kr have def2's scalar-relativistic core potentials, and there is no other relativity, no spin–orbit coupling and no counterpoise correction. The second continuum is C-PCM, with 1.2 times the van der Waals radii (1.32 Å for H, and at least 2.4 Å for metals) and no surface tensions. The values in a vacuum are on the same structures. There most ions with two or more negative charges don't bind their last electrons, which only the basis holds in. CCSD(T) is a composite estimate of its basis limit in a vacuum, with ωB97M-V's solvation energy added: Hartree–Fock in quadruple zeta, MP2's correlation extrapolated from triple and quadruple zeta (both by PySCF), and Psi4's DLPNO-CCSD(T) less its local MP2 in triple zeta, with its normal cut-offs, but for a tight one on pairs and looser ones on triples. The bases are jun-cc-pV(n+d)Z for H, B to F and Al to Cl, cc-pwCVnZ for the d block, and aug-cc-pwCVnZ less its highest diffuse shell for the heavier p block, with core potentials from Cu on. The d block's outer cores and the heavier p block's d shells are correlated, and other cores are frozen. On 14 small reactions of ours, the local approximation was 0.014 eV (0.6% of their mean size) from canonical CCSD(T) on average, and at most 0.04 eV (3%), and bound every complex a little too weakly.", "charges_and_bond_orders": "Charges, Wiberg's bond orders (both in intrinsic atomic orbitals) and frontier levels are ωB97M-V's in SMD. Atoms are numbered by their lines in that point's own structure, and angles are in degrees.", "free_energies": "A free energy adds to each method's energy the zero-point and thermal terms of a rigid rotor and harmonic oscillator, with Grimme's free-rotor entropy for soft modes, at 1 mol/L. Each state is the lowest arrangement that was found for it, with no symmetry number or entropy of conformers, so values are for one bond. Changes of conformer and of hydrogen bonds, the moves of protons away from an intermediate's centre or within the reactants' and products' complexes, and a metal's uptake of water are all taken to be fast.", "barriers_and_rates": "The barrier is the largest rise in free energy along the path, from the separate reactants, their complex, or any intermediate that is reached before that rise's top. B3LYP-D4, with estimated thermal terms, judges which minima off the path are so reached. But where such a minimum seemed deep enough to raise the barrier, and its way in lay within about 30 kJ/mol of that top, ωB97M-V at 25 °C settles it for all methods. Every method's barrier is along the path that is lowest by ωB97M-V, which needn't be its own lowest. Rates are Eyring's, with no tunnelling or recrossing. The continuum is that of pure water at 25 °C at every temperature, which is a rough stand-in for a hot or concentrated bath, and its own entropy is counted in the energy. Bringing molecules together costs a gas's entropy here, so a barrier from the separate reactants probably grows too fast with temperature, by roughly 15 kJ/mol in 100 K, and these rates give no reliable activation energy."}, "known_errors": "These calculations missed their check against measurements, in every method. On 31 measured rates of molecules in water, ωB97M-V's barriers are 13 kJ/mol (17%) off on average, which is over a hundredfold in rate. It orders 49 of 53 clearly different pairs of molecules' rates rightly, but its differences are about as far off as the measured ones are large. Against 19 etch rates of Si, Ge and their compounds, each taken as one site's barrier, it's 27 kJ/mol (30%) off, and orders only 16 of 21 clear pairs rightly, so it doesn't predict selectivities. Its 22 activation energies are 30 kJ/mol (51%) too low on average. No molecule tested an oxidation, fluoride's attack on Si, or any bond of Si or Ge but Si–O, and nothing tested HfO₂, ZrO₂, a low-k film or any III–V compound but AlN. For bonds of Ge, ωB97M-V rightly makes SiGe slower than Si in TMAH, but with a barrier 40 kJ/mol (46%) too high. That of Ge in H₂O₂ is 57 (83%) too high, which wrongly makes it slower than Si there, though it really etches far faster. In our own tests, three new searches in place of the one, with an earlier and less thorough way of following them up, moved 102 barriers by 4 kJ/mol (6%) on average, 13 of them by over 10, and by at most 26. Converging and vibrating the structures again in a triple-zeta basis on every atom moved 21 smaller cases' barriers by 1.2 kJ/mol (1.4%) on average, and by at most 4. The forces leave out the grid's response. Adding it, on a finer grid, moved 34 structures' free energies by 0.3 kJ/mol on average (0.4% of a typical barrier), and by at most 3.", "separate_reactants": {"about": "The zero of every level is the cluster alone at 1 mol/L, and the etchant together with its waters at 1 mol/L, each in the continuum.", "cluster": {"centre": "Ge2", "centre's_charge": 0.59, "centre's_neighbours": [{"atoms": "Ge2–H6", "group": "H, which leaves", "length_ang": 1.544, "bond_order": 0.95, "charge": -0.09}, {"atoms": "Ge2–O1", "group": "OH", "length_ang": 1.845, "bond_order": 0.73, "charge": -0.89, "hydrogen_bonds_accepted": 0, "angle_from_the_leaving_atom": 101}, {"atoms": "Ge2–Ge3", "group": "GeH₃", "length_ang": 2.444, "bond_order": 0.96, "charge": 0.25, "angle_from_the_leaving_atom": 112}, {"atoms": "Ge2–Ge4", "group": "GeH₃", "length_ang": 2.443, "bond_order": 0.96, "charge": 0.25, "angle_from_the_leaving_atom": 112}], "highest_filled_eV": -9.004, "lowest_empty_eV": 1.026}, "etchant_with_its_waters": {"molecules": "F⁻ + 3 H₂O", "highest_filled_eV": -11.043, "imaginary_modes_counted_as_real_per_cm": ["44i"]}}, "mechanism": "direct: no adduct of the new group was found to lie on the path", "lowest_path_found": [{"point": "the reactants' complex", "molecules": "Ge₃H₈O + F⁻ + 3 H₂O", "free_energy_at_25_C_kJ_per_mol": {"ωB97M-V": 26.4, "PBE0-D3(BJ)": 23.4, "r²SCAN-D4": 20.9, "LC-ωPBE-D3(BJ)": 28.6, "ωB97M-V in C-PCM": 28.0}, "energy_without_thermal_terms_by_ωB97M-V_kJ_per_mol": -42.5, "centre": "Ge2", "centre's_charge": 0.57, "centre's_neighbours": [{"atoms": "Ge2–H5", "group": "H, which leaves", "length_ang": 1.546, "bond_order": 0.94, "charge": -0.09}, {"atoms": "Ge2–O1", "group": "OH", "length_ang": 1.831, "bond_order": 0.75, "charge": -0.88, "hydrogen_bonds_accepted": 1, "angle_from_the_leaving_atom": 102}, {"atoms": "Ge2–Ge3", "group": "GeH₃", "length_ang": 2.445, "bond_order": 0.96, "charge": 0.26, "angle_from_the_leaving_atom": 110}, {"atoms": "Ge2–Ge4", "group": "GeH₃", "length_ang": 2.444, "bond_order": 0.96, "charge": 0.24, "angle_from_the_leaving_atom": 111}], "imaginary_modes_counted_as_real_per_cm": ["28i"]}, {"point": "held point 1", "what": "No lower saddle was found for this part, in which Ge2–F6 forms and Ge2–H5 breaks. In its place this is the structure relaxed with Ge2–H5 held apart, from which DFT falls to the bonded side when it's let go.", "force_left_on_that_bond_eV_per_ang": 0.07, "free_energy_at_25_C_kJ_per_mol": {"ωB97M-V": 145.5, "PBE0-D3(BJ)": 145.3, "r²SCAN-D4": 135.5, "LC-ωPBE-D3(BJ)": 156.8, "ωB97M-V in C-PCM": 140.5}, "energy_without_thermal_terms_by_ωB97M-V_kJ_per_mol": 83.7, "centre": "Ge2", "centre's_charge": 0.95, "centre's_neighbours": [{"atoms": "Ge2–H5", "group": "H, which leaves", "length_ang": 3.108, "bond_order": 0.06, "charge": -0.58}, {"atoms": "Ge2–O1", "group": "OH", "length_ang": 1.815, "bond_order": 0.76, "charge": -0.86, "hydrogen_bonds_accepted": 1, "angle_from_the_leaving_atom": 80}, {"atoms": "Ge2–Ge3", "group": "GeH₃", "length_ang": 2.45, "bond_order": 0.93, "charge": 0.26, "angle_from_the_leaving_atom": 73}, {"atoms": "Ge2–Ge4", "group": "GeH₃", "length_ang": 2.452, "bond_order": 0.93, "charge": 0.26, "angle_from_the_leaving_atom": 84}, {"atoms": "Ge2–F6", "group": "F", "length_ang": 1.829, "bond_order": 0.56, "charge": -0.62, "hydrogen_bonds_accepted": 0, "angle_from_the_leaving_atom": 174}]}, {"point": "intermediate 1", "what": "an intermediate with the bond broken and a new group on the centre", "molecules": "Ge₃H₇OF + H⁻ + 3 H₂O", "free_energy_at_25_C_kJ_per_mol": {"ωB97M-V": 140.5, "PBE0-D3(BJ)": 137.7, "r²SCAN-D4": 128.1, "LC-ωPBE-D3(BJ)": 151.3, "ωB97M-V in C-PCM": 140.1}, "energy_without_thermal_terms_by_ωB97M-V_kJ_per_mol": 81.3, "centre": "Ge2", "centre's_charge": 0.94, "centre's_neighbours": [{"atoms": "Ge2–H5", "group": "H, which leaves", "length_ang": 3.457, "bond_order": 0, "charge": -0.54}, {"atoms": "Ge2–O1", "group": "OH", "length_ang": 1.801, "bond_order": 0.81, "charge": -0.87, "hydrogen_bonds_accepted": 1, "angle_from_the_leaving_atom": 42}, {"atoms": "Ge2–Ge3", "group": "GeH₃", "length_ang": 2.444, "bond_order": 0.94, "charge": 0.29, "angle_from_the_leaving_atom": 148}, {"atoms": "Ge2–Ge4", "group": "GeH₃", "length_ang": 2.451, "bond_order": 0.93, "charge": 0.26, "angle_from_the_leaving_atom": 76}, {"atoms": "Ge2–F6", "group": "F", "length_ang": 1.84, "bond_order": 0.55, "charge": -0.6, "hydrogen_bonds_accepted": 1, "angle_from_the_leaving_atom": 90}]}, {"point": "saddle 1", "what": "Between the two ends of its descents, H10 moves from O1 to H5.", "unstable_mode_per_cm": "1260i", "that_mode_mostly_changes": ["H5–H10", "O1–H10"], "free_energy_at_25_C_kJ_per_mol": {"ωB97M-V": 141.2, "PBE0-D3(BJ)": 135.5, "r²SCAN-D4": 121.5, "LC-ωPBE-D3(BJ)": 151.0, "ωB97M-V in C-PCM": 142.4}, "energy_without_thermal_terms_by_ωB97M-V_kJ_per_mol": 89.2, "centre": "Ge2", "centre's_charge": 0.94, "centre's_neighbours": [{"atoms": "Ge2–H5", "group": "H, which leaves", "length_ang": 3.357, "bond_order": 0, "charge": -0.43}, {"atoms": "Ge2–O1", "group": "OH", "length_ang": 1.776, "bond_order": 0.88, "charge": -0.92, "hydrogen_bonds_accepted": 1, "angle_from_the_leaving_atom": 39}, {"atoms": "Ge2–Ge3", "group": "GeH₃", "length_ang": 2.447, "bond_order": 0.94, "charge": 0.28, "angle_from_the_leaving_atom": 148}, {"atoms": "Ge2–Ge4", "group": "GeH₃", "length_ang": 2.452, "bond_order": 0.92, "charge": 0.24, "angle_from_the_leaving_atom": 80}, {"atoms": "Ge2–F6", "group": "F", "length_ang": 1.85, "bond_order": 0.53, "charge": -0.6, "hydrogen_bonds_accepted": 1, "angle_from_the_leaving_atom": 91}], "other_changing_bonds": [{"atoms": "O1–H10", "length_ang": 1.18, "bond_order": 0.46}, {"atoms": "H5–H10", "length_ang": 1.077, "bond_order": 0.43}]}, {"point": "the products' complex", "molecules": "Ge₃H₆OF⁻ + H₂ + 3 H₂O", "free_energy_at_25_C_kJ_per_mol": {"ωB97M-V": 38.2, "PBE0-D3(BJ)": 42.4, "r²SCAN-D4": 27.2, "LC-ωPBE-D3(BJ)": 44.8, "ωB97M-V in C-PCM": 35.2}, "energy_without_thermal_terms_by_ωB97M-V_kJ_per_mol": 5.4, "centre": "Ge2", "centre's_charge": 0.97, "centre's_neighbours": [{"atoms": "Ge2–H5", "group": "H₂, which leaves", "length_ang": 3.245, "bond_order": 0, "charge": -0.0}, {"atoms": "Ge2–O1", "group": "O", "length_ang": 1.75, "bond_order": 0.96, "charge": -0.96, "hydrogen_bonds_accepted": 3}, {"atoms": "Ge2–Ge3", "group": "GeH₃", "length_ang": 2.454, "bond_order": 0.92, "charge": 0.22}, {"atoms": "Ge2–Ge4", "group": "GeH₃", "length_ang": 2.455, "bond_order": 0.92, "charge": 0.22}, {"atoms": "Ge2–F6", "group": "F", "length_ang": 1.843, "bond_order": 0.54, "charge": -0.63, "hydrogen_bonds_accepted": 0}]}], "barrier": {"at_25_C_kJ_per_mol": {"ωB97M-V": 145.5, "PBE0-D3(BJ)": 145.3, "r²SCAN-D4": 135.5, "LC-ωPBE-D3(BJ)": 156.8, "ωB97M-V in C-PCM": 142.4}, "range_over_the_methods_kJ_per_mol": 21.3, "that_range_as_percent_of_ωB97M-V's_barrier": 15, "by_ωB97M-V_it_runs": "from the separate reactants to held point 1", "its_parts_by_ωB97M-V_kJ_per_mol": {"energy_in_a_vacuum": 21.7, "the_continuum": 62.0, "zero_point_energy": 0.3, "thermal_enthalpy": -3.9, "minus_T_times_entropy": 65.4}, "the_same_rise_by_the_structures'_B3LYP-D4_kJ_per_mol": 159.3}, "rates": [{"celsius": 25, "barrier_by_ωB97M-V_kJ_per_mol": 145.5, "log10_of_the_rate_per_second_with_1_mol_per_L_of_etchant": {"ωB97M-V": -12.7, "PBE0-D3(BJ)": -12.7, "r²SCAN-D4": -10.9, "LC-ωPBE-D3(BJ)": -14.7, "ωB97M-V in C-PCM": -12.2}, "log10_of_the_dilute_rate_constant_from_the_separate_reactants_by_ωB97M-V_L_per_mol_s": -12.7}, {"celsius": 80, "barrier_by_ωB97M-V_kJ_per_mol": 157.2, "log10_of_the_rate_per_second_with_1_mol_per_L_of_etchant": {"ωB97M-V": -10.4, "PBE0-D3(BJ)": -10.3, "r²SCAN-D4": -8.9, "LC-ωPBE-D3(BJ)": -12.1, "ωB97M-V in C-PCM": -9.8}}], "another_path": {"mechanism": "associative: the centre takes a new group, and the bond breaks afterwards", "points": ["the reactants' complex", {"point": "held point 2", "what": "No lower saddle was found for this part, in which Ge2–F6 forms. In its place this is the structure relaxed with Ge2–F6 held apart, from which DFT falls to the bonded side when it's let go.", "force_left_on_that_bond_eV_per_ang": 0.07, "free_energy_at_25_C_kJ_per_mol": {"ωB97M-V": 66.1, "PBE0-D3(BJ)": 67.7, "r²SCAN-D4": 65.0, "LC-ωPBE-D3(BJ)": 67.8, "ωB97M-V in C-PCM": 60.8}, "energy_without_thermal_terms_by_ωB97M-V_kJ_per_mol": -1.5, "centre": "Ge2", "centre's_charge": 0.56, "centre's_neighbours": [{"atoms": "Ge2–H5", "group": "H, which leaves", "length_ang": 1.537, "bond_order": 0.95, "charge": -0.08}, {"atoms": "Ge2–O1", "group": "OH", "length_ang": 1.86, "bond_order": 0.69, "charge": -0.86, "hydrogen_bonds_accepted": 1, "angle_from_the_leaving_atom": 99}, {"atoms": "Ge2–Ge3", "group": "GeH₃", "length_ang": 2.445, "bond_order": 0.96, "charge": 0.25, "angle_from_the_leaving_atom": 115}, {"atoms": "Ge2–Ge4", "group": "GeH₃", "length_ang": 2.441, "bond_order": 0.96, "charge": 0.27, "angle_from_the_leaving_atom": 113}, {"atoms": "Ge2–F6", "group": "F", "length_ang": 3.368, "bond_order": 0, "charge": -0.82, "hydrogen_bonds_accepted": 1, "angle_from_the_leaving_atom": 65}], "other_imaginary_modes_counted_as_real_per_cm": ["27i"]}, {"point": "intermediate 2", "what": "an adduct", "molecules": "Ge₃H₈OF⁻ + 3 H₂O", "free_energy_at_25_C_kJ_per_mol": {"ωB97M-V": 46.6, "PBE0-D3(BJ)": 53.2, "r²SCAN-D4": 45.1, "LC-ωPBE-D3(BJ)": 53.6, "ωB97M-V in C-PCM": 36.0}, "energy_without_thermal_terms_by_ωB97M-V_kJ_per_mol": -24.3, "centre": "Ge2", "centre's_charge": 0.59, "centre's_neighbours": [{"atoms": "Ge2–H5", "group": "H, which leaves", "length_ang": 1.536, "bond_order": 0.94, "charge": -0.1}, {"atoms": "Ge2–O1", "group": "OH", "length_ang": 1.942, "bond_order": 0.56, "charge": -0.9, "hydrogen_bonds_accepted": 1, "angle_from_the_leaving_atom": 92}, {"atoms": "Ge2–Ge3", "group": "GeH₃", "length_ang": 2.432, "bond_order": 0.96, "charge": 0.27, "angle_from_the_leaving_atom": 118}, {"atoms": "Ge2–Ge4", "group": "GeH₃", "length_ang": 2.434, "bond_order": 0.96, "charge": 0.24, "angle_from_the_leaving_atom": 120}, {"atoms": "Ge2–F6", "group": "F", "length_ang": 2.271, "bond_order": 0.2, "charge": -0.72, "hydrogen_bonds_accepted": 1, "angle_from_the_leaving_atom": 82}]}, {"point": "saddle 2", "what": "Between the two ends of its descents, Ge2–H5 breaks, H10 moves from O1 to O8 and H20 moves from O8 to H5.", "unstable_mode_per_cm": "808i", "that_mode_mostly_changes": ["O8–H20", "H5–H20"], "free_energy_at_25_C_kJ_per_mol": {"ωB97M-V": 151.4, "PBE0-D3(BJ)": 143.2, "r²SCAN-D4": 127.0, "LC-ωPBE-D3(BJ)": 159.6, "ωB97M-V in C-PCM": 137.5}, "energy_without_thermal_terms_by_ωB97M-V_kJ_per_mol": 92.1, "centre": "Ge2", "centre's_charge": 0.89, "centre's_neighbours": [{"atoms": "Ge2–H5", "group": "H₂, which leaves", "length_ang": 2.119, "bond_order": 0.22, "charge": -0.29}, {"atoms": "Ge2–O1", "group": "OH", "length_ang": 1.828, "bond_order": 0.73, "charge": -0.87, "hydrogen_bonds_accepted": 1, "angle_from_the_leaving_atom": 87}, {"atoms": "Ge2–Ge3", "group": "GeH₃", "length_ang": 2.442, "bond_order": 0.93, "charge": 0.26, "angle_from_the_leaving_atom": 81}, {"atoms": "Ge2–Ge4", "group": "GeH₃", "length_ang": 2.442, "bond_order": 0.93, "charge": 0.27, "angle_from_the_leaving_atom": 81}, {"atoms": "Ge2–F6", "group": "F", "length_ang": 1.878, "bond_order": 0.48, "charge": -0.66, "hydrogen_bonds_accepted": 0, "angle_from_the_leaving_atom": 178}], "other_changing_bonds": [{"atoms": "H5–H20", "length_ang": 0.973, "bond_order": 0.51}, {"atoms": "O8–H20", "length_ang": 1.296, "bond_order": 0.36}]}, "the products' complex"], "barrier_at_25_C_kJ_per_mol": {"ωB97M-V": 151.4, "PBE0-D3(BJ)": 143.2, "r²SCAN-D4": 127.0, "LC-ωPBE-D3(BJ)": 159.6, "ωB97M-V in C-PCM": 137.5}}, "a_third_path": {"mechanism": "direct: no adduct of the new group was found to lie on the path", "points": ["the reactants' complex", {"point": "saddle 3", "what": "Between the two ends of its descents, Ge2–F6 forms, Ge2–H5 breaks, H10 moves from O1 to O8 and H20 moves from O8 to H5.", "unstable_mode_per_cm": "804i", "that_mode_mostly_changes": ["O8–H20", "H5–H20"], "free_energy_at_25_C_kJ_per_mol": {"ωB97M-V": 152.0, "PBE0-D3(BJ)": 143.5, "r²SCAN-D4": 127.5, "LC-ωPBE-D3(BJ)": 159.5, "ωB97M-V in C-PCM": 142.5}, "energy_without_thermal_terms_by_ωB97M-V_kJ_per_mol": 91.5, "centre": "Ge2", "centre's_charge": 0.89, "centre's_neighbours": [{"atoms": "Ge2–H5", "group": "H₂, which leaves", "length_ang": 2.134, "bond_order": 0.21, "charge": -0.28}, {"atoms": "Ge2–O1", "group": "OH", "length_ang": 1.829, "bond_order": 0.73, "charge": -0.86, "hydrogen_bonds_accepted": 1, "angle_from_the_leaving_atom": 87}, {"atoms": "Ge2–Ge3", "group": "GeH₃", "length_ang": 2.442, "bond_order": 0.93, "charge": 0.25, "angle_from_the_leaving_atom": 82}, {"atoms": "Ge2–Ge4", "group": "GeH₃", "length_ang": 2.442, "bond_order": 0.93, "charge": 0.27, "angle_from_the_leaving_atom": 81}, {"atoms": "Ge2–F6", "group": "F", "length_ang": 1.876, "bond_order": 0.48, "charge": -0.66, "hydrogen_bonds_accepted": 0, "angle_from_the_leaving_atom": 178}], "other_changing_bonds": [{"atoms": "H5–H20", "length_ang": 0.967, "bond_order": 0.52}, {"atoms": "O8–H20", "length_ang": 1.306, "bond_order": 0.35}]}, "the products' complex"], "barrier_at_25_C_kJ_per_mol": {"ωB97M-V": 152.0, "PBE0-D3(BJ)": 143.5, "r²SCAN-D4": 127.5, "LC-ωPBE-D3(BJ)": 159.5, "ωB97M-V in C-PCM": 142.5}}, "net_reaction": {"about": "That bond's reaction with the neutral reagent, between separate molecules in the continuum with no explicit water, each at 1 mol/L but for water, which is pure. Against eight measured equilibria, ωB97M-V's net reactions are 28 kJ/mol (109%) too favourable for the four in which HF replaces a borate's OH, and 6 (47%) off on average for the rest. Against the NBS tables (Wagman et al., J. Phys. Chem. Ref. Data 11, Suppl. 2, 1982), ωB97M-V in SMD hydrates a lone HF 14 kJ/mol (43%) too weakly, and a water 4 kJ/mol (16%) too strongly, which by itself makes the side with HF too high.", "smiles": "F + [OH][GeH]([GeH3])[GeH3] >> [H][H] + [OH][Ge]([F])([GeH3])[GeH3]", "free_energy_at_25_C_kJ_per_mol": {"ωB97M-V": -52.0, "PBE0-D3(BJ)": -42.6, "r²SCAN-D4": -57.4, "LC-ωPBE-D3(BJ)": -46.2, "CCSD(T)": -43.9, "ωB97M-V in C-PCM": -50.6}, "energy_without_thermal_terms_by_ωB97M-V_kJ_per_mol": -48.3}, "other_saddles_or_held_points": {"about": "These are the structures' own B3LYP-D4 energies, with no thermal terms, above the reactants' complex. None is on the paths above.", "list": [{"between": ["the reactants' complex", "an adduct"], "is_a_saddle": true, "energy_kJ_per_mol": 112.7, "changing_bonds_ang": ["Ge–O 2.01", "F–H 1.00", "O–H 1.45", "O–H 2.89"]}, {"between": ["an adduct", "a side reaction's product"], "is_a_saddle": true, "energy_kJ_per_mol": 179.8, "changing_bonds_ang": ["Ge–H 1.95", "H–H 1.07", "F–H 1.18", "O–H 1.17", "O–H 1.17"]}]}, "starts_in_the_search": 9591, "doubts": ["Some of these results are doubtful; see the notes after them."], "series": ["Ge–H, with OH or GeH₃ on the centre, in which what changes is the number of GeH₃ groups on the centre", "M(OH)–H with two M′H₃ groups, in which what changes is the elements M and M′", "Ge(GeH₃)₂(OH)–H with each etchant"], "structures_ang": {"the separate cluster": ["O 2.057 -0.289 0.924", "Ge 0.764 0.193 -0.300", "Ge -0.419 -1.825 -1.007", "Ge -0.672 1.883 0.724", "H 1.656 -0.690 1.712", "H 1.636 0.779 -1.431", "H -1.472 -1.474 -2.078", "H 0.562 -2.861 -1.594", "H -1.140 -2.458 0.201", "H -1.389 1.284 1.951", "H 0.155 3.101 1.184", "H -1.737 2.357 -0.285"], "the reactants' complex": ["O -1.098 -0.868 -1.091", "Ge 0.731 -0.884 -1.189", "Ge 1.478 0.897 -2.688", "Ge 1.668 -0.744 1.064", "H 1.008 -2.266 -1.825", "F -1.955 1.061 0.405", "O -1.857 -0.319 2.587", "O -0.263 3.022 0.341", "O -1.938 -2.610 0.923", "H -1.426 -0.088 -0.554", "H 1.460 2.271 -1.986", "H 0.569 0.982 -3.932", "H 2.924 0.623 -3.151", "H 1.260 -1.964 1.914", "H 3.209 -0.702 0.978", "H 1.186 0.535 1.775", "H -1.883 0.256 1.767", "H -0.953 -0.228 2.922", "H -0.907 2.260 0.356", "H 0.368 2.792 -0.357", "H -1.651 -2.109 0.125", "H -1.928 -1.915 1.617"], "held point 1": ["O 0.526 -0.571 1.648", "Ge 0.314 1.115 1.013", "Ge -1.987 1.926 1.246", "Ge 1.736 1.589 -0.927", "H -1.424 -0.435 -1.044", "F 1.227 1.963 2.352", "O 1.979 -2.289 -0.046", "O -1.679 -1.972 0.837", "O 0.375 -1.619 -2.241", "H -0.285 -1.117 1.475", "H -2.006 3.031 2.324", "H -2.911 0.775 1.674", "H -2.452 2.513 -0.096", "H 2.863 0.548 -1.026", "H 0.892 1.581 -2.211", "H 2.345 2.991 -0.723", "H 1.466 -2.091 -0.863", "H -1.389 -2.840 0.517", "H 1.581 -1.677 0.612", "H -1.620 -1.364 0.017", "H -0.367 -1.116 -1.760", "H 0.813 -0.940 -2.777"], "intermediate 1": ["O -0.453 -0.114 -1.229", "Ge 1.132 -0.543 -0.488", "Ge 1.745 -2.751 -1.338", "Ge 1.241 0.139 1.864", "H -1.248 1.953 -0.239", "F 2.262 0.635 -1.337", "O -2.805 0.984 1.441", "O -2.493 -1.512 0.175", "O 0.879 3.160 -1.003", "H -0.809 0.763 -0.828", "H 3.209 -3.045 -0.971", "H 1.565 -2.762 -2.866", "H 0.820 -3.792 -0.686", "H -0.047 -0.320 2.566", "H 2.460 -0.534 2.521", "H 1.380 1.668 1.948", "H -3.659 1.419 1.295", "H -2.184 1.411 0.766", "H -1.778 -1.178 -0.408", "H -2.721 -0.710 0.696", "H 1.471 2.408 -1.179", "H 0.036 2.721 -0.698"], "saddle 1": ["O -0.644 0.002 -1.250", "Ge 1.000 -0.293 -0.644", "Ge 1.945 -2.285 -1.705", "Ge 1.208 0.123 1.763", "H -1.653 1.708 -0.170", "F 1.954 1.110 -1.384", "O -2.673 0.391 1.776", "O -2.389 -1.796 -0.053", "O 0.314 3.359 -0.740", "H -1.170 0.894 -0.685", "H 3.441 -2.397 -1.363", "H 1.765 -2.185 -3.231", "H 1.202 -3.525 -1.175", "H 2.655 -0.162 2.212", "H 0.851 1.585 2.079", "H 0.249 -0.816 2.517", "H -2.266 0.938 1.052", "H -1.959 0.286 2.424", "H -1.755 -1.255 -0.583", "H -2.606 -1.183 0.680", "H 0.990 2.712 -1.015", "H -0.457 2.789 -0.507"], "the products' complex": ["O -1.007 0.308 0.029", "Ge 0.596 0.265 0.730", "Ge 1.145 -1.913 1.720", "Ge 2.281 1.400 -0.648", "H 0.266 -1.482 -1.985", "F 0.474 1.361 2.207", "O -2.958 1.615 1.254", "O -1.149 1.574 -2.284", "O -2.253 -2.022 0.098", "H -1.762 -1.143 0.071", "H 1.000 -3.021 0.658", "H 0.189 -2.218 2.891", "H 2.595 -1.918 2.247", "H 1.697 2.699 -1.242", "H 3.521 1.751 0.200", "H 2.719 0.480 -1.804", "H -2.828 2.550 1.037", "H -2.194 1.142 0.806", "H -1.079 1.095 -1.401", "H -0.370 2.149 -2.306", "H 0.669 -1.984 -2.390", "H -1.551 -2.689 0.112"], "held point 2": ["O 1.534 -1.823 0.700", "Ge -0.082 -1.118 0.107", "Ge 0.437 0.216 -1.876", "Ge -1.569 -3.006 -0.322", "H -0.470 -0.306 1.352", "F -2.814 0.812 -0.280", "O 1.196 2.556 0.850", "O -1.494 2.376 1.099", "O 2.874 0.453 1.641", "H 1.995 -2.299 -0.008", "H -0.120 -0.484 -3.134", "H 1.971 0.317 -2.020", "H -0.147 1.639 -1.813", "H -0.867 -3.995 -1.275", "H -1.916 -3.751 0.985", "H -2.876 -2.530 -0.985", "H 0.206 2.465 0.908", "H 1.370 2.729 -0.087", "H -2.048 1.726 0.509", "H -1.901 3.246 0.981", "H 2.473 -0.380 1.309", "H 2.248 1.158 1.359"], "intermediate 2": ["O -1.560 1.666 0.225", "Ge -0.344 0.505 -0.747", "Ge -1.085 0.816 -3.042", "Ge -0.873 -1.618 0.320", "H 0.880 1.308 -0.280", "F 1.266 -0.758 -1.732", "O 2.066 0.419 2.501", "O 2.979 -0.882 0.174", "O -0.662 1.170 2.718", "H -2.479 1.382 0.112", "H -1.404 -0.549 -3.691", "H -2.361 1.686 -3.125", "H 0.007 1.496 -3.897", "H -2.132 -1.499 1.213", "H -1.162 -2.696 -0.748", "H 0.281 -2.135 1.205", "H 1.108 0.634 2.472", "H 2.278 -0.030 1.653", "H 3.084 -1.819 0.395", "H 2.322 -0.866 -0.586", "H -1.063 1.376 1.828", "H -1.148 0.393 3.031"], "saddle 2": ["O 0.490 -1.374 -0.519", "Ge -0.237 0.045 -1.412", "Ge -2.087 1.141 -0.254", "Ge 1.230 1.082 -3.067", "H 0.892 1.288 -0.119", "F -1.205 -1.112 -2.532", "O -0.218 -0.802 3.322", "O 1.611 -0.061 1.552", "O -1.406 -2.376 1.298", "H 1.042 -1.043 0.236", "H -1.932 0.950 1.266", "H -2.031 2.649 -0.574", "H -3.454 0.584 -0.702", "H 1.076 2.612 -2.973", "H 2.691 0.705 -2.751", "H 0.890 0.625 -4.502", "H 0.202 -1.337 4.011", "H 0.532 -0.506 2.726", "H 2.546 0.134 1.714", "H 1.231 0.768 0.631", "H -0.793 -2.103 0.579", "H -1.070 -1.869 2.071"], "saddle 3": ["O 0.876 -1.136 -0.154", "Ge -0.501 -0.391 -1.101", "Ge -2.262 0.531 0.316", "Ge 0.064 0.304 -3.373", "H 0.396 1.497 -0.674", "F -1.227 -2.084 -1.455", "O 1.209 0.182 3.316", "O 2.000 1.070 0.872", "O -0.092 -2.119 2.202", "H 1.440 -0.412 0.235", "H -3.421 -0.472 0.501", "H -1.667 0.877 1.694", "H -2.808 1.818 -0.333", "H -0.425 -0.719 -4.419", "H -0.597 1.668 -3.647", "H 1.594 0.455 -3.485", "H 1.555 0.551 2.463", "H 0.730 -0.627 3.038", "H 2.849 1.392 0.534", "H 1.100 1.387 -0.020", "H -1.046 -1.948 2.179", "H 0.234 -1.824 1.313"]}, "notes_on_the_results": {"doubts": ["The highest point of the climb is held point 1, and no saddle, so the barrier is only a rough one."]}, "run_times": ["search by a learned potential (OrbMol-v2) plus a model of solvation, 4 runs (10 to 22 atoms): 18 to 1,142 s each on 16 vCPUs (AMD EPYC, Intel Xeon).", "convergence of saddles, with the descents to their ends, by B3LYP-D4 in C-PCM water, in PySCF, 9 runs (22 atoms): 81 to 1,022 s each on 8 vCPUs (AMD EPYC, Intel Xeon).", "relaxation of the lowest candidates by B3LYP-D4 in C-PCM water, in PySCF, 5 runs (22 atoms): 41 to 512 s each on 8 vCPUs (AMD EPYC, Intel Xeon).", "vibrations by B3LYP-D4 in C-PCM water, in PySCF, 11 runs (12 to 22 atoms): 124 to 1,192 s each on 16 vCPUs (AMD EPYC, Intel Xeon).", "def2-TZVPD single points in PySCF, in four functionals in SMD water, and in ωB97M-V also in C-PCM and a vacuum, 14 runs (2 to 22 atoms): 5 to 1,045 s each on 4 vCPUs (AMD EPYC, Intel Xeon).", "relaxation of the lowest candidates by B3LYP-D4 in C-PCM water, in PySCF, 5 runs (2 to 12 atoms): 12 to 149 s each on 4 vCPUs (AMD EPYC, Intel Xeon).", "vibrations by B3LYP-D4 in C-PCM water, in PySCF, 3 runs (2 to 10 atoms): 4 to 75 s each on 4 vCPUs (AMD EPYC, Intel Xeon).", "search by a learned potential (OrbMol-v2) plus a model of solvation, 2 runs (2 atoms): 11 to 13 s each on 4 vCPUs (AMD EPYC)."]}